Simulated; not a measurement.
{"formula": "SrLa2Se3", "space_group": "P-3m1", "property": "Bader charges", "method": {"name": "r²SCAN+rVV10, with Bader's analysis of the density", "program": "our DFT code", "known_error": "In our tests on over 100 crystals, our DFT code's and VASP's mean charges of an element differed by 0.01 e in the median, and by about 0.3 e at most, in perchlorates, where our DFT code's match a calculation with all the electrons."}, "notes": ["Sites are numbered by element in the order of the structure's list, and are given only where an element's atoms differ by 0.05 e or more.", "A Bader charge is not an oxidation state: in a salt it's usually smaller, and in an alloy it also counts how the atoms share the space.", "Our own script averages the atoms' charges, and gives any maximum of the density on a bond between two like atoms of a non-metal or metalloid to those atoms.", "Electrons between the atoms, as in an electride, count as an atom's unless the density has a maximum there."], "structure": {"cell": {"a": 4.328, "c": 10.649}, "sites": [["Sr", "1a", 0, 0, 0], ["La", "2d", "1/3", "2/3", 0.3436], ["Se", "1b", 0, 0, 0.5], ["Se", "2d", "1/3", "2/3", 0.8296]], "relaxed_in": "r²SCAN+rVV10", "starting_structure": "a calculated one from the Open Quantum Materials Database"}, "values": {"mean_charges_e": {"Sr": 1.46, "La": 1.56, "Se": -1.53}, "charges_of_unlike_sites_e": {"Se1": -1.6, "Se2": -1.49}, "mean_basin_volumes_Å3": {"Sr": 19.2, "La": 23.7, "Se": 35.4}}, "ground_state": {"method": "r²SCAN+rVV10", "program": "our DFT code", "energy_above_hull_meV_per_atom": 18, "magnetic_order": "none"}, "run_times": {"this_property": ["Our DFT code, r²SCAN+rVV10 single point with Bader charges (6 atoms, 576 k-points): 21 s on 4 vCPUs (AMD EPYC)."]}}